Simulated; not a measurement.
{"material": "amorphous SiO₂/largely crystalline HfO₂ with an oxide layer of 50% Na and 50% Nb", "family": "dipole layers between amorphous silica and largely crystalline hafnia", "design": {"dopant": "Na", "codopant": "Nb", "share": 50}, "added_cations_1e14_per_cm2": {"Na": 3.63, "Nb": 3.63}, "method": "Learned potentials made this structure. NEP89 quenched the two films, and PET-MAD relaxed them, and then, with every mass set to 25 u, melted the middle of the stack at 5000 K, held it at 3200 K for 4.5 ps, cooled it to 1400 K in 9 ps and then to 100 K, and relaxed it. r²SCAN at 500 eV (PAW, Γ point, dipole correction) then relaxed it for up to 12 steps, towards 0.12 eV/Å. Atoms tagged 0 stayed where the potentials put them, and those tagged 2 moved as one body. The undoped stacks' and crystalline oxides' values were calculated beforehand in the DFT code, with the same PAW files. A threshold shift is the vacuum step of a blank, which is the same stack with a layer of HfO₂, less this stack's.", "check_against_measurements": "This method missed its check: for six elements, differences between mean shifts were 0.32 V off, where 0.25 was allowed and predicting no change gives 0.44. That supports a large change's direction, and not its size. The other quantities are unchecked. No measured shift was compared for Na. No measured shift was compared for Nb.", "limits": "There is no silicon channel, gate metal or fixed charge, and the layer was put at the interface by hand. The potentials have no explicit long-range electrostatics. PET-MAD's energies favour large dipoles more than r²SCAN's do, so it probably exaggerates differences between layers. The slab's free faces can set its gap. The melt's height is fixed by an assumed volume for each oxide, which the added thickness mostly repeats.", "note": "This is one small glass. Its step scatters from glass to glass by 0.6 to 1.2 V, depending on the layer, so only the mean of many is a prediction. A state's shares are as the DFT code divides it among the atoms, and another division would give other shares.", "zero_of_the_shifts": "The blank only adds HfO₂ to HfO₂, which should shift nothing, yet its vacuum step lies 0.26 ± 0.05 V from that of the stack with no layer, for an unknown cause. So the zero of these shifts is unsure by about that much, and those from the blank were mostly more negative than the measured ones.", "threshold_shift_of_all_cells_V": {"mean": -1.181, "standard_error": 0.086, "cells": 126, "mean_from_the_stack_with_no_layer": -0.92}, "r2SCAN": {"vacuum_step_hafnia_less_silica_eV": 0.494, "slab_gap_eV": 3.276, "highest_filled_state_shares": {"Si": 0.0, "O": 0.95, "Hf": 0.05, "Nb": 0.0, "Na": 0.0}, "lowest_empty_state_shares": {"Si": 0.0, "O": 0.32, "Hf": 0.08, "Nb": 0.6, "Na": 0.0}, "threshold_shift_V": -1.761, "largest_force_left_eV_per_angstrom": 0.109, "dopants": {"Na": {"effective_coordination_number": 4.32, "oxygen_bond_angstrom": 2.379, "share_of_its_oxygens_on_Si": 0.5, "share_of_its_oxygens_on_Hf": 0.5}, "Nb": {"effective_coordination_number": 5.22, "oxygen_bond_angstrom": 1.962, "share_of_its_oxygens_on_Si": 0.1, "share_of_its_oxygens_on_Hf": 0.8}}, "Si_O_Si_bridges": 46, "oxygens_on_one_Si": 4, "O_O_bonds": 0}, "structure_from_the_learned_potentials": {"cell_angstrom": [10.5, 10.5, 29.0], "elements": "Si O Si O O O O O O Si O O Si O O O Si O O O Si O O O Si O O O O O Si O Si Si Si Si Si Si O O O O O Si Si O O O Si O O Si O Si Si O O Si O Si O O O O Si O O O O O Si O O O O Hf O O O O Hf O O Hf O Hf Hf O O O O O Hf O Hf O Hf O Hf Hf Hf O Hf O Hf O Hf O Hf O O Hf O O Hf O Hf O O O O O O Hf Hf Hf Hf O O O O Hf O O O O O O O O O Hf O O O O O Nb Na O O O Na Nb O Na O O Nb Nb O Na O O", "tags": "11010110011110111000000011111010111100011100100100101001100110111001000112222112122212121111211211121212221122211211221112111221122222221111221211111111111111111111", "positions_angstrom": [[1.311, 3.525, 12.742], [8.046, 0.648, 12.918], [9.562, 9.841, 6.516], [10.19, 3.857, 12.471], [8.583, 8.67, 5.908], [1.852, 3.666, 14.205], [0.7, 10.464, 11.005], [3.155, 3.699, 8.072], [9.185, 4.072, 5.812], [3.444, 5.372, 11.506], [2.888, 0.686, 9.894], [0.407, 7.683, 11.35], [7.654, 7.641, 9.683], [2.905, 9.26, 7.804], [4.771, 9.38, 9.477], [5.956, 3.524, 9.945], [3.21, 9.687, 9.305], [1.441, 1.63, 7.507], [7.373, 2.01, 5.991], [2.531, 6.176, 7.521], [7.741, 3.559, 6.443], [5.068, 5.57, 7.801], [2.299, 7.861, 5.581], [6.284, 1.317, 8.263], [1.334, 9.003, 11.374], [1.194, 2.626, 9.748], [8.587, 8.565, 10.704], [4.813, 4.569, 12.052], [6.488, 10.26, 11.085], [8.574, 0.166, 7.533], [5.513, 9.03, 10.852], [7.752, 3.458, 8.098], [3.496, 8.173, 13.08], [6.972, 2.518, 9.151], [6.087, 3.673, 11.555], [7.152, 1.087, 11.661], [7.122, 0.737, 7.006], [2.515, 6.272, 5.904], [0.587, 4.054, 7.527], [2.095, 8.998, 12.828], [1.694, 2.018, 12.148], [3.586, 5.65, 9.926], [2.121, 0.061, 5.603], [1.067, 1.28, 5.938], [8.893, 4.739, 12.846], [4.037, 5.784, 5.427], [10.129, 0.573, 5.604], [2.416, 8.64, 10.24], [3.575, 5.255, 8.356], [0.416, 9.106, 7.028], [7.464, 4.372, 12.087], [7.108, 8.424, 6.607], [7.767, 7.02, 16.069], [5.492, 5.781, 6.241], [1.964, 9.177, 6.478], [6.265, 7.59, 10.569], [4.605, 8.901, 12.152], [1.657, 3.068, 8.243], [7.347, 8.009, 8.167], [1.588, 1.335, 10.682], [8.682, 6.361, 9.901], [6.373, 9.893, 6.448], [3.422, 6.662, 12.478], [2.108, 4.539, 11.715], [9.405, 7.205, 11.163], [0.985, 2.749, 5.229], [1.237, 5.369, 5.356], [7.846, 1.849, 10.376], [6.233, 7.219, 5.975], [6.572, 4.59, 5.915], [0.334, 4.105, 5.926], [5.269, 3.077, 16.038], [10.182, 4.241, 16.962], [2.376, 8.152, 21.95], [0.613, 3.219, 23.766], [4.125, 7.039, 22.237], [5.87, 5.632, 21.751], [9.409, 6.937, 17.881], [3.453, 5.148, 17.512], [7.629, 0.412, 23.702], [2.373, 8.274, 19.489], [4.121, 3.223, 23.764], [0.619, 0.41, 23.708], [4.119, 1.788, 22.239], [9.043, 4.045, 19.386], [0.625, 7.036, 22.244], [9.203, 0.389, 19.599], [7.617, 3.222, 23.761], [9.443, 9.641, 17.834], [7.857, 6.933, 19.917], [5.797, 6.99, 17.626], [1.37, 10.035, 19.192], [9.367, 4.371, 23.339], [0.636, 7.292, 20.174], [7.289, 3.193, 18.763], [2.363, 0.375, 21.754], [9.646, 5.963, 19.674], [5.531, 0.442, 14.666], [5.683, 0.17, 19.7], [2.367, 4.371, 23.339], [0.285, 8.234, 16.754], [5.869, 2.903, 21.944], [3.121, 4.856, 19.383], [4.117, 5.662, 23.705], [0.615, 1.785, 22.237], [4.131, 8.471, 23.765], [7.531, 7.975, 18.12], [1.014, 4.897, 19.208], [5.87, 4.372, 23.333], [7.624, 8.471, 23.763], [5.875, 8.155, 21.942], [5.416, 5.026, 17.029], [0.223, 1.812, 20.03], [9.368, 5.631, 21.758], [2.719, 0.937, 18.744], [6.723, 8.492, 14.022], [9.378, 9.624, 23.334], [9.378, 8.153, 21.95], [4.204, 1.548, 20.085], [6.26, 1.423, 18.153], [6.515, 9.352, 16.667], [0.63, 8.468, 23.771], [2.344, 2.935, 18.915], [5.672, 7.792, 15.616], [9.766, 0.628, 16.481], [7.62, 1.787, 22.233], [5.878, 9.621, 23.334], [7.763, 1.162, 15.807], [0.012, 6.623, 15.551], [5.872, 0.379, 21.751], [7.616, 5.664, 23.711], [7.625, 7.038, 22.238], [4.122, 0.412, 23.707], [2.366, 2.899, 21.954], [9.373, 0.378, 21.747], [2.361, 5.627, 21.755], [7.486, 4.48, 17.156], [5.373, 5.848, 15.173], [3.679, 6.751, 19.983], [4.04, 9.609, 19.242], [0.619, 5.66, 23.716], [2.376, 9.621, 23.339], [0.876, 9.942, 15.999], [9.367, 2.906, 21.945], [9.091, 9.589, 15.141], [5.508, 4.122, 18.945], [8.607, 4.708, 14.43], [7.474, 10.178, 14.511], [4.132, 3.545, 14.156], [3.894, 8.276, 14.627], [6.024, 2.183, 12.195], [9.034, 1.797, 18.092], [6.446, 6.482, 12.912], [5.559, 1.293, 16.34], [7.62, 1.62, 20.185], [1.734, 5.04, 15.961], [0.897, 1.748, 17.269], [9.033, 6.334, 12.475], [0.319, 3.122, 18.523], [8.996, 5.561, 16.1], [7.435, 9.59, 19.454], [2.817, 10.36, 15.096], [1.906, 7.702, 17.665], [3.842, 0.799, 17.01]]}, "structure_after_r2SCAN": {"cell_angstrom": [10.5, 10.5, 29.0], "elements": "Si O Si O O O O O O Si O O Si O O O Si O O O Si O O O Si O O O O O Si O Si Si Si Si Si Si O O O O O Si Si O O O Si O O Si O Si Si O O Si O Si O O O O Si O O O O O Si O O O O Hf O O O O Hf O O Hf O Hf Hf O O O O O Hf O Hf O Hf O Hf Hf Hf O Hf O Hf O Hf O Hf O O Hf O O Hf O Hf O O O O O O Hf Hf Hf Hf O O O O Hf O O O O O O O O O Hf O O O O O Nb Na O O O Na Nb O Na O O Nb Nb O Na O O", "tags": "11010110011110111000000011111010111100011100100100101001100110111001000112222112122212121111211211121212221122211211221112111221122222221111221211111111111111111111", "positions_angstrom": [[1.297, 3.561, 12.72], [8.022, 0.584, 12.92], [9.562, 9.841, 6.516], [10.172, 3.85, 12.441], [8.583, 8.67, 5.908], [1.831, 3.776, 14.174], [0.667, 10.477, 10.979], [3.155, 3.699, 8.072], [9.185, 4.072, 5.812], [3.437, 5.373, 11.492], [2.875, 0.691, 9.908], [0.372, 7.675, 11.284], [7.615, 7.634, 9.692], [2.905, 9.26, 7.804], [4.754, 9.38, 9.46], [5.94, 3.497, 9.936], [3.199, 9.696, 9.309], [1.441, 1.63, 7.507], [7.373, 2.01, 5.991], [2.531, 6.176, 7.521], [7.741, 3.559, 6.443], [5.068, 5.57, 7.801], [2.299, 7.861, 5.581], [6.284, 1.317, 8.263], [1.286, 9.002, 11.336], [1.186, 2.624, 9.738], [8.548, 8.551, 10.712], [4.792, 4.552, 12.038], [6.474, 10.256, 11.046], [8.574, 0.166, 7.533], [5.485, 9.036, 10.847], [7.752, 3.458, 8.098], [3.45, 8.187, 13.05], [6.979, 2.508, 9.161], [6.066, 3.645, 11.55], [7.156, 1.058, 11.664], [7.122, 0.737, 7.006], [2.515, 6.272, 5.904], [0.587, 4.054, 7.527], [2.033, 8.977, 12.789], [1.672, 2.04, 12.149], [3.594, 5.661, 9.914], [2.121, 0.061, 5.603], [1.067, 1.28, 5.938], [8.866, 4.715, 12.828], [4.037, 5.784, 5.427], [10.129, 0.573, 5.604], [2.376, 8.646, 10.208], [3.575, 5.255, 8.356], [0.416, 9.106, 7.028], [7.445, 4.36, 12.043], [7.108, 8.424, 6.607], [7.646, 6.975, 16.044], [5.492, 5.781, 6.241], [1.964, 9.177, 6.478], [6.221, 7.588, 10.556], [4.529, 8.945, 12.113], [1.657, 3.068, 8.243], [7.347, 8.009, 8.167], [1.572, 1.344, 10.692], [8.644, 6.355, 9.884], [6.373, 9.893, 6.448], [3.43, 6.665, 12.457], [2.087, 4.553, 11.662], [9.37, 7.187, 11.149], [0.985, 2.749, 5.229], [1.237, 5.369, 5.356], [7.857, 1.827, 10.37], [6.233, 7.219, 5.975], [6.572, 4.59, 5.915], [0.334, 4.105, 5.926], [5.218, 3.089, 16.032], [10.075, 4.226, 16.94], [2.272, 8.123, 21.914], [0.509, 3.19, 23.729], [4.021, 7.01, 22.2], [5.766, 5.603, 21.715], [9.313, 6.892, 17.837], [3.367, 5.096, 17.536], [7.525, 0.383, 23.666], [2.264, 8.246, 19.45], [4.017, 3.194, 23.727], [0.515, 0.381, 23.671], [4.014, 1.759, 22.202], [8.954, 4.003, 19.36], [0.521, 7.007, 22.207], [9.092, 0.346, 19.581], [7.512, 3.193, 23.725], [9.36, 9.601, 17.818], [7.764, 6.91, 19.867], [5.698, 7.014, 17.628], [1.263, 10.003, 19.147], [9.263, 4.342, 23.302], [0.524, 7.265, 20.132], [7.209, 3.146, 18.719], [2.259, 0.346, 21.717], [9.551, 5.928, 19.644], [5.467, 0.437, 14.627], [5.58, 0.164, 19.665], [2.263, 4.342, 23.302], [0.18, 8.214, 16.708], [5.764, 2.874, 21.907], [3.002, 4.811, 19.406], [4.013, 5.634, 23.668], [0.511, 1.756, 22.2], [4.027, 8.442, 23.729], [7.465, 7.957, 18.107], [0.905, 4.864, 19.18], [5.766, 4.344, 23.296], [7.52, 8.442, 23.726], [5.771, 8.126, 21.905], [5.337, 5.05, 17.085], [0.125, 1.776, 20.003], [9.264, 5.602, 21.721], [2.617, 0.899, 18.706], [6.61, 8.448, 13.991], [9.274, 9.595, 23.298], [9.274, 8.124, 21.913], [4.111, 1.537, 20.033], [6.175, 1.386, 18.09], [6.467, 9.36, 16.577], [0.525, 8.439, 23.734], [2.226, 2.896, 18.904], [5.573, 7.793, 15.609], [9.678, 0.604, 16.464], [7.516, 1.758, 22.196], [5.774, 9.592, 23.297], [7.721, 1.138, 15.758], [-0.099, 6.601, 15.508], [5.768, 0.35, 21.715], [7.512, 5.635, 23.674], [7.52, 7.009, 22.201], [4.017, 0.383, 23.67], [2.262, 2.87, 21.917], [9.269, 0.349, 21.71], [2.257, 5.598, 21.719], [7.399, 4.466, 17.138], [5.232, 5.84, 15.191], [3.557, 6.72, 19.937], [3.932, 9.603, 19.19], [0.515, 5.631, 23.679], [2.272, 9.592, 23.302], [0.786, 9.923, 15.957], [9.263, 2.877, 21.908], [8.991, 9.479, 15.174], [5.454, 4.09, 18.946], [8.529, 4.671, 14.393], [7.4, 10.117, 14.536], [4.095, 4.002, 14.305], [3.809, 8.298, 14.599], [6.025, 2.156, 12.176], [8.956, 1.751, 18.073], [6.448, 6.395, 13.024], [5.444, 1.293, 16.292], [7.511, 1.586, 20.144], [1.622, 5.068, 16.025], [0.807, 1.735, 17.227], [9.027, 6.31, 12.458], [0.222, 3.083, 18.52], [8.907, 5.53, 16.093], [7.331, 9.569, 19.413], [2.705, 10.415, 15.028], [1.79, 7.665, 17.625], [3.731, 0.798, 16.955]]}, "run_times": ["melt and quench of 2 cells with the learned potential PET-MAD, 64 runs (164 atoms): 2,143 to 8,063 s each on 4 vCPUs (AMD EPYC, Intel Xeon).", "r²SCAN relaxation, 127 runs (164 atoms): 98 to 1,112 s each on 16 vCPUs (AMD EPYC, Intel Xeon).", "HSE06 single point, 3 runs (164 atoms): 463 to 929 s each on 16 vCPUs (AMD EPYC, Intel Xeon)."]}